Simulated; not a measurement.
{"step": "CH3NC* + O* → CH2NC* + OH*", "face": "Mo(110)", "about": "Part of a network of reactions for the thermal atomic layer deposition of Mo on itself. The slab was cut from the crystal at rev-vdW-DF2's lattice (a = 3.149 Å), and is 6.7 Å thick, with its lowest 50% of atoms held. In rev-vdW-DF2's tests of this slab with Cl, CO and an adatom, a finer k-mesh than the energies' moved an energy of adsorption by up to 0.03 eV (1.5%), a wider cell (where the site was the same) by 0.02 eV (0.8%), and more held layers by 0.02 eV (0.9%), where the percentages are of those energies' mean size. ", "method": "Plane-wave PAW DFT in our DFT code. rev-vdW-DF2 made the structures and vibrations, from starts that learned potentials proposed, and r²SCAN+rVV10, optB88-vdW and RPBE are single points on those structures. optB88-vdW is close kin to rev-vdW-DF2, so their agreement shows little, and RPBE has no dispersion, so it binds large fragments too weakly. A star marks what is adsorbed. Each fragment is alone in its cell on a clean face, where a film that grows is crowded and rough. Energies are electronic, with no zero-point energy unless they say so. The slab is Mo64, with its lowest 32 atoms held, in a cell of 1.12 nm² by 25 Å, with a dipole correction. Its k-mesh is 2×2 shifted for structures and 3×3 for energies, which are extrapolated from a Gaussian smearing of 0.2 eV. Each energy had a search for lower electronic states. rev-vdW-DF2's also tested for a magnet, and the other methods have spin only where it found one. Wavenumbers are with the slab held still, so by the reduced mass the stretch of a bond to one of its atoms is too low, by up to about half where that atom is much the lighter. Reactants and products are each at their lowest found, and apart, from runs that aren't among those timed here. Atoms count as bonded within 1.22 times the sum of their covalent radii plus 0.1 Å, and hollows of different stacking aren't told apart.", "search": "The learned potential PET-MAD began 18 scans and 40 guesses with the bonds half made, and refined the lowest, which it also tried at 24 other places. Another learned potential climbed from 32 copies of the lowest tops. DFT tried 4 of the lowest paths, and a lower one may exist. Moves between sites and conformers are taken to be faster than the step. One calculator jumped between all these structures, which is the likely cause of any warning on its trajectory's energy.", "known_errors": ["Against 15 barriers of small molecules on Ru, Rh, Ir and NiAl, derived from measurements (three are those of functionals that match molecular beams, one of them RPBE), the mean absolute error was 0.41 eV (46% of the mean size) in rev-vdW-DF2, 0.50 (55%) in r²SCAN+rVV10, 0.35 (39%) in optB88-vdW and 0.16 (18%) in RPBE. On average rev-vdW-DF2 put the 7 from the gas 0.56 eV (77%) too low, the 5 splittings on the surface 0.29 eV (31%) too low and the 3 recombinations 0.28 eV (22%) too high. In rev-vdW-DF2, 29 differences between them of over 0.2 eV (0.87 on average) were 58% off, and 86% had the right sign. So rev-vdW-DF2 missed our pass mark (0.2 eV and 25%, with differences under 50% off and 85% right in sign). RPBE met it. Trends between faces are barely tested. No measured case had a halogen, a precursor or a large ligand, or was on Mo or a silicide.", "A random 162 steps were searched again on PET-MAD alone, about three times as hard and from another seed. In rev-vdW-DF2 its top was over 0.1 eV lower (about 14% of a typical barrier) in 24, and that much higher in 11. Only 10 of the lower ones were converged saddles that lead to the products, and those were at most 0.5 eV lower.", "As a test of the program alone, VASP made r²SCAN+rVV10 single points on the same structures for 1099 steps of smaller fragments without spin. Its barriers differed from our DFT code's by a mean 0.004 eV (0.6% of their mean size), and by at most 0.03."], "outcome": "The top is a saddle that was converged on DFT's forces, with a negative curvature along its mode. DFT relaxations from its two sides gave the structures before and after it. Those could stop at 0.05 eV/Å, so either may be a shelf and no true minimum.", "top_above_the_reactants_eV": {"rev-vdW-DF2": 1.74, "r²SCAN+rVV10": 1.86, "optB88-vdW": 1.77, "RPBE": 1.75, "range": "0.12 eV, 7% of their mean size (0.12 eV without RPBE)"}, "reaction_energy_eV": {"rev-vdW-DF2": 1.13, "r²SCAN+rVV10": 1.14, "optB88-vdW": 1.19, "RPBE": 1.29, "range": "0.16 eV, 13% of their mean size (0.06 eV without RPBE)", "signs": "agree"}, "rates": {"about": "By transition-state theory, at kT/h over the highest in free energy of the top and the two sides, with no tunnelling, diffusion or count of equivalent paths. Where two fragments meet, a constant is per site, and is to be multiplied by both coverages. The adsorbate's atoms vibrate harmonically on a rigid slab, with imaginary modes and those under 50 cm⁻¹ raised to that, which understates the entropy of what is loosely bound.", "°C": [200, 300, 400], "forward": {"rev-vdW-DF2_zero_point_change_to_the_top_eV": -0.13, "rev-vdW-DF2_prefactor_over_the_top_at_300_°C_per_s": "2.0e+12", "log10_rate_constant_per_s": {"rev-vdW-DF2": [-4.9, -1.9, 0.2], "r²SCAN+rVV10": [-6.2, -2.9, -0.6], "optB88-vdW": [-5.2, -2.1, 0.1], "RPBE": [-5.0, -2.0, 0.2], "range": [1.3, 1.0, 0.8], "range_without_RPBE": [1.3, 1.0, 0.8]}}, "backward": {"rev-vdW-DF2_zero_point_change_to_the_top_eV": -0.09, "rev-vdW-DF2_prefactor_over_the_top_at_300_°C_per_s": "6.4e+12", "log10_rate_constant_per_s": {"rev-vdW-DF2": [7.2, 8.2, 8.9], "r²SCAN+rVV10": [6.1, 7.2, 8.1], "optB88-vdW": [7.6, 8.5, 9.2], "RPBE": [8.8, 9.5, 10.0], "range": [2.7, 2.3, 1.9], "range_without_RPBE": [1.5, 1.3, 1.1]}}}, "in_rev-vdW-DF2": {"apart": {"CH3NC*": "C to 3 Mo; N to 3 Mo", "O*": "O to 3 Mo", "CH2NC*": "C to 4 Mo; N to 2 Mo; C to 1 Mo", "OH*": "O to 3 Mo"}, "along_the_path": {"before": {"eV_against_the_top_on_the_structures_mesh": -1.33, "parting_C3–H4_Å": 1.1, "forming_H4–O7_Å": 2.82, "bonded": "C to 4 Mo; N to 1 Mo; O to 3 Mo"}, "top": {"eV_against_the_top_on_the_structures_mesh": 0.0, "parting_C3–H4_Å": 1.59, "forming_H4–O7_Å": 1.11, "bonded": "C to 3 Mo; N to 1 Mo; O to 3 Mo"}, "after": {"eV_against_the_top_on_the_structures_mesh": -0.19, "parting_C3–H4_Å": 3.02, "forming_H4–O7_Å": 0.97, "bonded": "C to 3 Mo; N to 1 Mo; O to 3 Mo"}}, "at_the_top": {"bonds_to_the_slab_Å": {"C1–Mo(s)": [2.01, 2.23, 2.35], "N2–Mo(s)": [2.14], "O7–Mo(s)": [2.12, 2.13, 2.18]}, "own_bonds_Å": {"C1–N2": 1.32, "N2–C3": 1.35, "C3–H5": 1.09, "C3–H6": 1.09, "H4–O7": 1.11}, "bader_charge_e": -1.74, "bader_charges_e": {"C1": -0.22, "N2": -1.27, "C3": 0.32, "H4": 0.48, "H5": 0.05, "H6": 0.05, "O7": -1.15}, "work_function_eV": {"clean": 4.84, "with_it": 4.44}, "d_band_centre_of_the_bonded_atoms_when_clean_eV": -0.21, "largest_move_of_a_slab_atom_Å": 0.18, "wavenumbers_cm-1": "794i 157 170 257 281 326 346 402 463 559 595 626 953 1089 1116 1141 1382 1425 1564 2999 3116", "structure_Å": "C1 0.00 0.00 1.43; N2 -0.72 -0.89 2.10; C3 -1.48 -0.82 3.21; H4 -2.67 -0.20 2.35; H5 -1.91 -1.77 3.54; H6 -1.22 -0.06 3.95; O7 -3.09 0.10 1.37; Mo(s) -0.61 -1.69 0.11; Mo(s) -1.65 1.00 0.09; Mo(s) 1.09 0.99 0.07; Mo(s) -3.38 -1.60 0.03; Mo(s) -4.45 1.06 0.05"}}, "run_times": ["a search for a fragment's poses with the learned potential PET-MAD (70 atoms): 306 s on 16 vCPUs (AMD EPYC).", "a search for a step's saddles with the learned potential PET-MAD (71 atoms): 1,521 s on 16 vCPUs (Intel Xeon).", "rev-vdW-DF2 search for a saddle and its ends in our DFT code, with the learned potential PET-MAD choosing the steps, 2 runs (71 atoms): 894 to 898 s each on 16 vCPUs (AMD EPYC, Intel Xeon).", "rev-vdW-DF2 relaxation of a slab in our DFT code (64 atoms): 29 s on 16 vCPUs (AMD EPYC).", "rev-vdW-DF2 single point on a slab in our DFT code, with a search for lower electronic states, 3 runs (64 to 71 atoms): 20 to 351 s each on 16 vCPUs (AMD EPYC).", "r²SCAN+rVV10 single point on a slab in our DFT code, with a search for lower electronic states, 2 runs (64 to 71 atoms): 156 to 166 s each on 16 vCPUs (AMD EPYC).", "optB88-vdW single point on a slab in our DFT code, with a search for lower electronic states, 2 runs (64 to 71 atoms): 41 to 77 s each on 16 vCPUs (AMD EPYC).", "RPBE single point on a slab in our DFT code, with a search for lower electronic states, 2 runs (64 to 71 atoms): 45 to 48 s each on 16 vCPUs (AMD EPYC).", "searches for saddles and their ends with a learned potential, and not DFT (71 atoms): 9 s on one shared H100.", "rev-vdW-DF2 force constants of an adsorbate by finite differences in our DFT code, 2 runs (71 atoms): 317 to 802 s each on 16 vCPUs (AMD EPYC, Intel Xeon)."]}